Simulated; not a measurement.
{"formula": "K4Pa3NpN8", "space_group": "R-3m", "property": "effective masses", "method": {"name": "r²SCAN without spin–orbit coupling or phonons, as the bare bands' conductivity masses, averaged over each edge's carriers at 300 K", "program": "The DFT code and BoltzTraP2 26.3.1"}, "notes": ["A carrier's mass is the harmonic mean over directions.", "The distance to the next band is the least at one k-point, among the states within 0.1 eV of the edge.", "The masses are averaged over magnetic domains.", "A density-of-states mass is that of one band with both spins which would hold as many carriers.", "The moments are held in their order, which a real crystal may have lost at 300 K. Another order, even of nearly the same energy, can halve or double a heavy mass.", "The calculated cell is nearly 4 copies of a smaller one. That folds the bands, so the next band can be the same one, brought from another wavevector.", "In reality an actinide's 5f bands are much changed by spin–orbit coupling and by correlation, which are left out, so the figures for any edge that is made of them are only a rough guide.", "The remaining notes are on the crystal's structure and ground state.", "Few compounds of Pa have been made, so a missing competing phase is likelier than usual.", "A partly filled 5f shell has several states in r²SCAN, and a calculation can end in one that is up to 0.1 eV per atom above the lowest, with another gap and another ranking of the magnetic orders.", "The ground state's moments on neptunium are the spins alone, without the orbital moments that spin–orbit coupling brings. The real moments on neptunium, and their order, may be quite different, or they may vanish.", "r²SCAN puts the filled 5f levels of neptunium too high and the empty ones too low, so the real gap may be much wider than r²SCAN's.", "With spin–orbit coupling a gap in r²SCAN is usually too narrow, so it needn't be nearer the real one than the gap without.", "r²SCAN can choose the wrong magnetic order, or give one to a crystal that really has none."], "caution": "Some of these results are doubtful; see the notes after them.", "values": {"electron_mass_mₑ": 6.2, "electron_masses_by_direction_mₑ": {"in the ab plane": 4.6, "along c": 21}, "electron_density_of_states_mass_mₑ": 7.0, "effective_density_of_conduction_states_at_300_K_per_cm3": 4.7e+20, "distance_to_the_next_conduction_band_of_its_spin_eV": 0.05, "distance_to_the_conduction_bottom_of_the_other_spin_eV": 0.37, "hole_mass_mₑ": 7.5, "hole_masses_by_direction_mₑ": {"in the ab plane": 5.5, "along c": 26}, "hole_density_of_states_mass_mₑ": 3.2, "effective_density_of_valence_states_at_300_K_per_cm3": 1.4e+20, "distance_to_the_next_valence_band_of_its_spin_eV": 0.23, "distance_to_the_valence_top_of_the_other_spin_eV": 0.8}, "structure": {"cell": {"a": 7.167, "c": 19.125}, "sites": [["K", "3a", 0, 0, 0], ["K", "9e", 0.5, 0, 0], ["Pa", "9d", 0.5, 0, 0.5], ["Np", "3b", 0, 0, 0.5], ["N", "6c", 0, 0, 0.2205], ["N", "18h", 0.1653, 0.8347, 0.5535]], "relaxed_in": "r²SCAN", "starting_structure": "a calculated one from the Alexandria database"}, "ground_state": {"method": "r²SCAN", "program": "dft", "energy_above_hull_meV_per_atom": 21, "magnetic_order": "ferromagnetic", "kind_of_order_is_decided_in_this_method": false}, "notes_on_the_results": {"notes": ["The gap of these bands, 0.96 eV, is well under HSE06's, 2.30, so their edges may be other states than the real ones, or have other shapes.", "The remaining notes are on the crystal's structure and ground state.", "The magnetic order is undecided, since an order that lay near or below parallel spins in rougher runs has no final run on this structure.", "A distortion to a lower symmetry strains the crystal by up to 0.9% and shifts atoms by up to 0.08 Å, which is averaged out in the structure that is given."], "on_the_method": {"known_error": "We have no test on magnets or on bands as narrow as its electrons' and holes', whose masses depend strongly on the functional, and whose real carriers often hop as small polarons."}}, "run_times": {"this_property": ["r²SCAN single point with band energies, 5 runs (16 atoms, 135 k-points, spin-polarised): from 62 s (bands at 56 k-points) to 2.3 min (bands at 302 k-points) on 16 vCPUs (Intel Xeon), summing to 8.9 min.", "BoltzTraP2, band interpolation and Boltzmann transport (16 atoms, 7 bands, 586 irreducible k-points): 7 s on 4 vCPUs (AMD EPYC).", "Together these used 2.4 vCPU-hours."]}}